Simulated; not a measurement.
{"formula": "C23H16", "space_group": "P2_1", "property": "orbital make-up of the electronic states", "method": {"name": "r²SCAN+rVV10, with Löwdin's projections of the states", "program": "our DFT code", "known_error": "In our tests on 61 crystals, our DFT code and VASP agreed within 0.05 eV on a centre and 1 point on a share nine times in ten, but another choice of orbitals often changes a share by 10 to 60% of itself, and typically moves a centre by 0.1 eV, or by 0.3 for an early metal's d and 0.7 for a metal's p."}, "notes": ["Our DFT code projects the states on free atoms' orbitals, made orthogonal by Löwdin's method, and our own script averages over energy, so counts and shares are approximate.", "A shell's centre is the mean energy of the middle 80% of its filled states, over all its element's atoms, and its marks are the means around their 10% and 90% points. Its count includes its share of the bonds, so a formally empty shell has one too.", "Energies are from the valence-band top, and states are counted down to −12 eV, or −17 for C 2p. A shell may have gaps between its marks, so its centre is a mean and needn't be a level. Weight in a distant band can pull a mark far out, and the centre too.", "The shares of the highest filled and the lowest empty state are means over any states that are degenerate with them. Those within 0.3 eV can differ, since a flatter band nearby can outweigh that state.", "The rest of the states lies in shells that aren't named, such as most elements' outer s, or in no orbital, as between the atoms.", "The remaining notes are on the crystal's structure and ground state.", "In a crystal of molecules, the gap in r²SCAN+rVV10 was typically 35 to 45% narrower than by G₀W₀ in our tests."], "structure": {"cell": {"a": 10.239, "b": 5.872, "c": 12.581, "beta": 107.81}, "sites": [["C", "2a", 0.002, -0.0172, 0.259], ["C", "2a", 0.0049, 0.2746, 0.3957], ["C", "2a", 0.0435, 0.5672, 0.6552], ["C", "2a", 0.0946, 0.1124, 0.2237], ["C", "2a", 0.1015, 0.4012, 0.3625], ["C", "2a", 0.109, 0.9145, 0.044], ["C", "2a", 0.1432, 0.0837, 0.1272], ["C", "2a", 0.1453, 0.3197, 0.2759], ["C", "2a", 0.1587, 0.9333, 0.9547], ["C", "2a", 0.2236, 0.2696, 0.1199], ["C", "2a", 0.2416, 0.12, 0.9444], ["C", "2a", 0.238, 0.4305, 0.2166], ["C", "2a", 0.2744, 0.2948, 0.0282], ["C", "2a", 0.2902, 0.1408, 0.8512], ["C", "2a", 0.3502, 0.0301, 0.5634], ["C", "2a", 0.3529, 0.4836, 0.0138], ["C", "2a", 0.3657, 0.3272, 0.8395], ["C", "2a", 0.3848, 0.8295, 0.6245], ["C", "2a", 0.3836, 0.466, 0.2921], ["C", "2a", 0.3968, 0.5, 0.9211], ["C", "2a", 0.4189, 0.6671, 0.3532], ["C", "2a", 0.449, 0.1986, 0.5744], ["C", "2a", 0.4831, 0.2973, 0.3041], ["H", "2a", 0.0334, 0.8395, 0.5388], ["H", "2a", 0.0387, 0.3244, 0.7822], ["H", "2a", 0.0426, 0.7739, 0.0492], ["H", "2a", 0.1191, 0.4713, 0.6293], ["H", "2a", 0.135, 0.8051, 0.8896], ["H", "2a", 0.1384, 0.5631, 0.4022], ["H", "2a", 0.1965, 0.5984, 0.1857], ["H", "2a", 0.2473, 0.0553, 0.5072], ["H", "2a", 0.2656, 0.0075, 0.7883], ["H", "2a", 0.3087, 0.6969, 0.6168], ["H", "2a", 0.3427, 0.8004, 0.3443], ["H", "2a", 0.3779, 0.6168, 0.0763], ["H", "2a", 0.4017, 0.34, 0.7671], ["H", "2a", 0.4238, 0.3552, 0.5267], ["H", "2a", 0.4555, 0.6477, 0.9111], ["H", "2a", 0.4564, 0.1402, 0.2571]], "relaxed_in": "r²SCAN+rVV10", "starting_structure": "a measured one from the Crystallography Open Database"}, "values": {"filled_shells": {"C 2p": {"electrons_per_atom": 3.1, "centre_eV": -5.5, "lower_mark_eV": -11.8, "upper_mark_eV": -1.5}, "H 1s": {"electrons_per_atom": 0.7, "centre_eV": -6.09, "lower_mark_eV": -10.0, "upper_mark_eV": -3.3}}, "shares_within_0.3_eV_of_the_valence_band_top_percent": {"C 2p": 99, "the rest": 1}, "shares_within_0.3_eV_of_the_conduction_band_bottom_percent": {"C 2p": 93, "H 1s": 2, "the rest": 5}, "shares_of_the_highest_filled_state_percent": {"C 2p": 98, "H 1s": 1, "the rest": 1}, "shares_of_the_lowest_empty_state_percent": {"C 2p": 93, "H 1s": 1, "the rest": 6}}, "ground_state": {"method": "r²SCAN+rVV10", "program": "our DFT code", "energy_above_hull_meV_per_atom": 148, "magnetic_order": "none"}, "run_times": {"this_property": ["Our DFT code, r²SCAN+rVV10 single point with density of states (78 atoms, 45 k-points, 300-point k-mesh for the density of states): 9.1 min on 16 vCPUs (Intel Xeon)."]}}